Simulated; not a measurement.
{"formula": "K3VO(CO3)(O2)2", "space_group": "Cm", "property": "Bader charges", "method": {"name": "r²SCAN, with Bader's analysis of the density", "program": "our DFT code", "known_error": "In our tests on over 100 crystals, our DFT code's and VASP's mean charges of an element differed by 0.01 e in the median, and by about 0.3 e at most, in perchlorates, where our DFT code's match a calculation with all the electrons."}, "notes": ["Sites are numbered by element in the order of the structure's list, and are given only where an element's atoms differ by 0.05 e or more.", "A Bader charge is not an oxidation state: in a salt it's usually smaller, and in an alloy it also counts how the atoms share the space.", "Our own script averages the atoms' charges, and gives any maximum of the density on a bond between two like atoms of a non-metal or metalloid to those atoms.", "The remaining notes are on the crystal's structure and ground state.", "In a chromate or an alkali metal's vanadate, the gap in r²SCAN can be too wide, as four were by 15 to 23% in our tests."], "values": {"mean_charges_e": {"K": 0.89, "V": 2.22, "C": 2.34, "O": -0.9}, "charges_of_unlike_sites_e": {"O1": -0.92, "O2": -1.31, "O3": -1.24, "O4": -1.33, "O5": -0.59, "O6": -0.62}, "mean_basin_volumes_Å3": {"K": 19.4, "V": 6.5, "C": 3.6, "O": 15.3}}, "structure": {"cell": {"a": 8.876, "b": 9.232, "c": 5.583, "beta": 122.79}, "sites": [["K", "2a", 0, 0, 0], ["K", "4b", 0.0341, 0.2831, 0.5446], ["V", "2a", 0.4019, 0, 0.9065], ["C", "2a", 0.7416, 0, 0.2595], ["O", "2a", 0.2971, 0, 0.5618], ["O", "2a", 0.6432, 0, 0.3637], ["O", "2a", 0.6518, 0, 0.9786], ["O", "2a", 0.9099, 0, 0.4076], ["O", "4b", 0.2888, 0.1395, -0.0028], ["O", "4b", 0.4258, 0.2073, 0.9705]], "relaxed_in": "r²SCAN", "starting_structure": "a measured one from the Crystallography Open Database"}, "ground_state": {"method": "r²SCAN", "program": "our DFT code", "energy_above_hull_meV_per_atom": 56, "magnetic_order": "none"}, "run_times": {"this_property": ["Our DFT code, r²SCAN single point with Bader charges (13 atoms, 192 k-points): 34 s on 4 vCPUs (AMD EPYC)."]}}